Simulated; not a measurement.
{"formula": "Sc2ZrGaO", "space_group": "P4/mmm", "property": "electric field gradients and quadrupole couplings", "method": {"name": "r²SCAN", "program": "dft", "known_error": "In our tests on 74 crystals, 83 quadrupole couplings of various elements lay typically 10% from the measured ones, and within 25% four times in five, though small ones can be far off."}, "notes": ["The gradients are for atoms at rest. Vzz is the tensor's principal value of largest size. A coupling is the size of eQVzz/h, for the isotope's tabulated quadrupole moment Q (Stone, IAEA, INDC(NDS)-0833, 2021)."], "caution": "Some of these results are doubtful; see the notes after them.", "structure": {"cell": {"a": 4.271, "c": 4.551}, "sites": [["Sc", "2e", 0, 0.5, 0.5], ["Zr", "1a", 0, 0, 0], ["Ga", "1c", 0.5, 0.5, 0], ["O", "1b", 0, 0, 0.5]], "relaxed_in": "r²SCAN", "starting_structure": "a calculated one from the Alexandria database"}, "values": {"sites": {"Sc": {"Vzz_1e21_V_per_m2": 4.05, "asymmetry": 0.92, "isotope": "45Sc", "quadrupole_coupling_size_MHz": 21.5, "highest_NQR_line_MHz": 4.2}, "Zr": {"Vzz_1e21_V_per_m2": -2.34, "asymmetry": 0.0, "isotope": "91Zr", "quadrupole_coupling_size_MHz": 9.95, "highest_NQR_line_MHz": 2.99}, "Ga": {"Vzz_1e21_V_per_m2": 2.3, "asymmetry": 0.0, "Vzz_axis": "along c", "isotope": "69Ga", "quadrupole_coupling_size_MHz": 9.52, "highest_NQR_line_MHz": 4.76}, "O": {"Vzz_1e21_V_per_m2": 2.12, "asymmetry": 0.0, "isotope": "17O", "quadrupole_coupling_size_MHz": 1.31, "highest_NQR_line_MHz": 0.393}}}, "ground_state": {"method": "r²SCAN", "program": "dft", "energy_above_hull_meV_per_atom": 106, "magnetic_order": "none"}, "notes_on_the_results": {"notes": ["By Löwdin's projections, Ga's p orbital along the axis of Vzz holds 0.93 electrons, and the two across it 0.94 each on average. These counts move charge from anions to cations, so they compare only between sites with like neighbours, and to about 0.03 electron. In our tests an imbalance of under 0.2 electron followed the gradient poorly.", "At Sc, Zr and O, a coarser mesh of k-points may change the gradient by up to a quarter, or by 0.04 × 10²¹ V/m² where it is small.", "Where the asymmetry is near 1, Vzz's sign and axis say little."]}, "run_times": {"this_property": ["r²SCAN single point with electric field gradients, 2 runs (5 atoms): 15 s (2,178 k-points) and 26 s (4,704 k-points) on 4 vCPUs (Intel Xeon).", "r²SCAN single point (5 atoms, 1,008 k-points): 10 s on 4 vCPUs (AMD EPYC).", "Together these used 3.4 vCPU-minutes."]}}